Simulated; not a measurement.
{"formula": "Rb3NpF8", "space_group": "I4/mmm", "property": "Mössbauer parameters", "of": {"nucleus": "237Np"}, "method": {"name": "r²SCAN", "program": "dft", "known_error": "In our tests its isomer shifts missed 6 measured ones by 6 mm/s on average, of a range of 92."}, "notes": ["The parameters are for atoms at rest. They are calculated with harder PAW data than usual. Velocities are for the γ ray of 59.54 keV. They are calculated without the U, on the structure and in the magnetic order that r²SCAN+U gave. The coupling is eQVzz, for the ground level's tabulated quadrupole moment Q of +3886 mb (Stone, IAEA, INDC(NDS)-0833, 2021).", "The isomer shift is against NpAl₂, from the density at the nucleus by a straight line that is fitted to the measured shifts of 6 sites. So few sites, of which only one is in a metal, make the known error itself unsure. The one of Np(VI) was missed by 16 mm/s when it was left out of the fit. We haven't compared this nucleus's calculated couplings with measured ones.", "Spin–orbit coupling is left out, which can move the gradients at and beside Np. In our tests it moved some heavy elements' by next to nothing, and Bi's in Bi₂Se₃ by over half.", "The gradients are those of the magnetic state, whose order, uneven filling of the orbitals or slight distortion can give a site a gradient or an asymmetry that the structure's symmetry forbids.", "The remaining notes are on the crystal's structure and ground state.", "The ground state's moments on neptunium are the spins alone, without the orbital moments that spin–orbit coupling brings. The real moments on neptunium, and their order, may be quite different, or they may vanish.", "r²SCAN+U can choose the wrong magnetic order, or give one to a crystal that really has none."], "caution": "The crystal's structure or ground state is in some doubt; see the notes after the results.", "values": {"sites": {"Np": {"isomer_shift_mm_per_s": -35, "quadrupole_coupling_mm_per_s": null}}}, "structure": {"cell": {"a": 6.165, "c": 12.08}, "sites": [["Rb", "2a", 0, 0, 0], ["Rb", "4d", 0, 0.5, 0.25], ["Np", "2b", 0, 0, 0.5], ["F", "16m", 0.2058, 0.2058, 0.3957]], "relaxed_in": "r²SCAN+U (U = 1 eV on Np)", "starting_structure": "a calculated one from the Alexandria database"}, "ground_state": {"method": "r²SCAN+U", "program": "dft", "energy_above_hull_meV_per_atom": 0, "magnetic_order": "ferromagnetic", "kind_of_order_is_decided_in_this_method": false}, "notes_on_the_results": {"notes": ["At Np the calculation gives a quadrupole coupling eQVzz of −37.42 mm/s, from Vzz = −19.1 along c and η = 0, with Vzz in 10²¹ V/m².", "No quadrupole coupling is given as a value, since the f shell may be partly filled, and this calculation can't be relied on for which of its orbitals are filled.", "No hyperfine field is given, since at Np it usually comes mostly from the 5f electrons' orbital moment, which needs spin–orbit coupling.", "The remaining notes are on the crystal's structure and ground state.", "The magnetic order is undecided, since the lowest states are too close to rank with confidence.", "The electrons with a U may settle in several states, and this is the lowest that a search found in this cell."]}, "run_times": {"this_property": ["r²SCAN single point, 2 runs (12 atoms, spin-polarised): 25 s (36 k-points) and 56 s (200 k-points) on 4 vCPUs (Intel Xeon).", "r²SCAN single point with electric field gradients (12 atoms, 200 k-points, spin-polarised, 800 eV cutoff): 97 s on 4 vCPUs (AMD EPYC).", "Together these used 12 vCPU-minutes."]}}